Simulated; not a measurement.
{"formula": "CdSb2", "space_group": "Pna2_1", "property": "surface energy and band edges", "of": {"face": "(0 1 0)", "termination": "Cd, with Sb at 0.83 Å and Sb at 1.96 Å beneath it as cut"}, "method": {"name": "r²SCAN+rVV10 on a slab, with HSE06 for the band edges that are marked so", "program": "dft", "known_error": "In our tests on ten faces, ionisation energies were on average 0.4 eV off in HSE06 and 0.8 in r²SCAN, and up to 1.1 and 1.7 too low (MgO), and seven faces' affinities 0.3 and 0.4 eV off on average, and up to 0.9 and 1.2; the surface energy is untested."}, "notes": ["The cut isn't flat, but goes round some atoms.", "The cut breaks 8.8 Cd–Sb (2.80 to 2.86 Å) bonds per nm², for the two new faces together.", "The slab is bare and stoichiometric. A learned potential (PET-OMat) chose its cut and starting positions, from which r²SCAN+rVV10 relaxed it, with its middle held. A reconstruction may have been missed.", "The values leave out spin–orbit coupling.", "The remaining notes are on the crystal's structure and ground state.", "Without spin–orbit coupling, a narrow gap in r²SCAN+rVV10 of a compound of Sb, Te, Hg or Tl can be too wide as well as too narrow."], "caution": "Some of these results are doubtful; see the notes after them.", "values": {"surface_energy_J_per_m2": 0.52, "ionisation_energy_eV": 4.4, "electron_affinity_eV": 3.48, "ionisation_energy_hse06_eV": 4.49, "electron_affinity_hse06_eV": 3.25, "gap_at_face_eV": 0.92, "tensile_surface_stress_averaged_over_directions_N_per_m": 0.2, "outer_atoms_move_out_from_slab_middle_A": {"Cd": -1.02}}, "structure": {"cell": {"a": 11.131, "b": 6.187, "c": 6.156}, "sites": [["Cd", "4a", 0.1482, 0.1068, 0], ["Sb", "4a", 0.0036, 0.7591, 0.1597], ["Sb", "4a", 0.142, 0.423, 0.3297]], "relaxed_in": "r²SCAN+rVV10", "starting_structure": "a guess, made by putting other elements into another crystal's structure, and relaxing or resizing it with learned potentials", "slab": {"atoms": 36, "thickness_A": 18.6, "surface_cell": {"a": 6.16, "b": 11.13, "gamma": 90.0}}}, "ground_state": {"method": "r²SCAN+rVV10", "program": "dft", "energy_above_hull_meV_per_atom": 38, "magnetic_order": "none"}, "notes_on_the_results": {"notes": ["Relaxing moves Cd atoms by up to 1.1 Å, so the values are of a face that has rearranged, and may no longer end as it was cut.", "Another cut of this face gives 0.55 J/m².", "The remaining notes are on the crystal's structure and ground state.", "Another structure of this formula, one built by analogy with a form of CdAs₂, in space group I4_122, lies 18 meV per atom below the crystal."]}, "run_times": {"this_property": ["The learned potential PET-OMat, first guess at the structure, which DFT may not use (12 atoms): 8 s on 4 vCPUs (AMD EPYC).", "The learned potential PET-OMat, screening and relaxations of candidate slabs, 3 runs (at most 128 atoms): from 81 s (1 face) to 7.0 min (13 faces) on 16 vCPUs (AMD EPYC), summing to 9.9 min.", "r²SCAN+rVV10 relaxation in a fixed cell, 10 runs (cell with vacuum): from 14 s (12 atoms, 16 k-points, 4 steps) to 63 s (36 atoms, 8 k-points, 7 steps) on 16 vCPUs (AMD EPYC), summing to 7.2 min.", "r²SCAN+rVV10 single point, 8 runs: from 18 s (12 atoms, 90 k-points) to 51 s (24 atoms, 6 k-points, cell with vacuum) on 4 vCPUs (AMD EPYC), summing to 4.0 min.", "r²SCAN+rVV10 single point, 10 runs (cell with vacuum): from 17 s (24 atoms, 6 k-points) to 52 s (36 atoms, 15 k-points) on 16 vCPUs (AMD EPYC), summing to 5.4 min.", "r²SCAN+rVV10 single point with band energies, 5 runs (cell with vacuum): from 55 s (24 atoms, 25 k-points, bands at 20 k-points) to 2.4 min (36 atoms, 15 k-points, bands at 17 k-points) on 16 vCPUs (AMD EPYC), summing to 7.3 min.", "r²SCAN+rVV10 single point with band energies, 2 runs (12 atoms, bands at 1 k-point): 25 s (54 k-points) and 27 s (75 k-points) on 4 vCPUs (AMD EPYC).", "HSE06 single point with band energies (12 atoms, 54 k-points, bands at 6 k-points): 44 s on 32 vCPUs (AMD EPYC).", "HSE06 single point, 5 runs (cell with vacuum): from 29 s (12 atoms, 9 k-points) to 2.7 min (24 atoms, 6 k-points) on 16 vCPUs, summing to 8.5 min.", "Together these used 11 vCPU-hours.", "These runs were for 5 cuts of its faces together."]}}